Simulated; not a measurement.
{"material": "amorphous Sn₆₉In₁₉Ga₁₂ oxide", "family": "amorphous oxide semiconductors", "design": {"base": "Sn", "second": "Ga", "second_percent": 12, "third": "In", "third_percent": 19, "fourth": null, "fourth_percent": 0}, "nominal_atomic_percent": {"Ga": 4.22, "In": 6.68, "O": 64.85, "Sn": 24.25}, "method": "One cell of this glass, which learned potentials quenched from the melt and DFT then relaxed. One cell's values scatter about the glass's. Springs kept the hot anions from pairing. So fast a quench leaves more disorder than a real glass has, and the composition may really crystallise or unmix. VASP then calculated the cells in r²SCAN+rVV10 at one k-point, without spin. A cell counts as relaxed if no force is over 0.15 eV/Å. A learned potential proposes how the ions follow a strain or a field, and directions in which it slides are pinned. That can leave one cell's modulus a fifth too high. The moduli are Voigt's averages, an upper bound. Neighbours are counted within 1.32 times the cation's usual distance to its three nearest anions, and their means are over the cations. The mean bond length averages each kind of bond's median. The formation energy is from the elements' crystals and molecules, whose runs had their own cutoff and k-meshes, with no correction. The electrons' responses are plain r²SCAN's. ε∞ is from our DFT code, by perturbation theory on a 3×3×3 mesh, with the cells as VASP had relaxed them. The ions' part of κ is VASP's, with Born charges from a finite field at one k-point. The spectrum is VASP's, of independent electrons on a 3×3×3 mesh, with the empty bands raised by HSE06's shift. Tauc's line is fitted where α is 30,000 to 200,000 per cm, and no gap is given where it ends well below the cells' lowest transitions. The index is at 633 nm, from our DFT code's ε∞, with that spectrum's dispersion.", "check_against_measurements": {"summary": "Against measurements on dense films and bulk glasses of oxides and oxynitrides, this method's mean error, and its root-mean-square error in a change, were: density 1% low and 5% (45 cases); Young's modulus 18% low and 21% (29 cases); index 1% high and 3% (34 cases); dielectric constant κ 3% low and 37% (76 cases); Tauc gap 13% low and 23% (31 cases, and 1 with no value). Over amorphous materials of all sorts, they were 1% high and 2% for 50 bond lengths, and 1% high and 13% for 53 coordination numbers. No formation energy or thermal conductivity was compared. Those cases had ε∞ from VASP's finite field at one k-point, so the index and κ with our DFT code's ε∞ haven't been compared with measurements.", "properties": {"density": {"bar": "met", "least_change_taken_as_resolved": "12%"}, "Young's modulus": {"bar": "missed, with an error in a change of 21% (23% among films), against a bar of 11% and 64% for predicting no change", "least_change_taken_as_resolved": "26%"}, "refractive index": {"bar": "missed, with an error in a change of 4.1% among films, against a bar of 3.5% and 19% for predicting no change", "least_change_taken_as_resolved": "7%"}, "dielectric constant κ": {"bar": "missed, with an error in a change of 37% (45% among films), against a bar of 15% and 90% for predicting no change", "least_change_taken_as_resolved": "57%"}, "mean bond length": {"bar": "missed, with an error in a change of 2.7% among films, against a bar of 2% and 22% for predicting no change", "least_change_taken_as_resolved": "4%"}, "mean coordination number": {"bar": "missed, with an error in a change of 13% (15% among films), against a bar of 10% and 69% for predicting no change", "least_change_taken_as_resolved": "17%"}}}, "atoms_in_the_cell": {"Ga": 5, "In": 7, "O": 66, "Sn": 24}, "density_g_per_cm3": 6.61, "youngs_modulus_gpa": 130.322, "mean_coordination": 5.722, "mean_bond_length_angstrom": 2.064, "formation_energy_ev_per_atom": -1.8, "static_dielectric_constant": 15.101, "refractive_index": 2.138, "bulk_modulus_gpa": 130.475, "shear_modulus_gpa": 48.864, "electronic_dielectric_constant": 4.337, "hse06_gap_between_levels_at_gamma_ev": 2.368, "failures": [], "structure_from_the_learned_potential": {"cubic_cell_side_angstrom": 10.837, "positions_angstrom": {"Ga": [[9.492, 6.023, 0.831], [4.581, 4.603, 4.863], [1.905, 5.451, 5.618], [3.33, 10.732, 10.449], [5.857, 8.698, 6.848]], "In": [[0.828, 8.621, 9.978], [8.119, 7.078, 9.06], [5.721, 1.911, 10.202], [6.764, 7.569, 2.664], [0.145, 8.329, 6.821], [4.836, 5.288, 0.197], [4.125, 2.376, 2.296]], "O": [[10.371, 4.73, 8.133], [1.717, 7.645, 0.847], [2.42, 4.975, 7.307], [5.973, 0.373, 1.062], [0.712, 1.075, 1.383], [6.432, 2.321, 6.611], [9.95, 8.815, 5.059], [9.036, 4.613, 2.104], [3.84, 1.01, 7.125], [2.884, 10.068, 1.307], [4.72, 8.267, 0.091], [0.857, 4.053, 5.066], [0.318, 5.324, 0.033], [2.01, 0.796, 9.454], [4.566, 3.241, 8.696], [9.032, 8.604, 7.945], [7.217, 7.837, 5.853], [10.203, 2.699, 10.745], [4.31, 7.588, 7.037], [6.982, 5.762, 3.816], [3.67, 6.076, 1.793], [3.437, 3.248, 5.516], [8.805, 0.176, 1.832], [9.275, 0.141, 6.592], [7.155, 3.216, 9.308], [5.801, 5.05, 6.147], [2.997, 6.004, 9.916], [0.963, 7.252, 8.416], [7.719, 2.424, 2.241], [5.345, 1.076, 3.795], [7.988, 0.845, 4.585], [8.611, 3.775, 5.292], [2.851, 9.206, 9.197], [9.13, 7.363, 2.285], [8.448, 5.346, 10.279], [7.378, 8.633, 0.766], [5.2, 3.839, 3.348], [7.394, 9.425, 3.504], [7.66, 0.15, 9.65], [5.543, 3.426, 0.86], [6.742, 10.379, 6.67], [2.072, 9.305, 6.252], [1.844, 3.426, 9.245], [4.918, 0.08, 9.505], [0.585, 0.322, 4.441], [3.436, 6.075, 4.759], [0.043, 9.221, 2.362], [2.238, 8.673, 3.474], [10.248, 10.159, 10.444], [9.725, 7.624, 10.593], [6.505, 5.963, 1.283], [6.22, 8.39, 8.755], [0.387, 9.997, 8.126], [10.561, 2.65, 3.352], [0.583, 5.841, 2.908], [5.555, 5.894, 9.174], [1.14, 7.096, 5.356], [3.559, 1.665, 0.399], [9.274, 2.044, 8.099], [1.434, 1.773, 6.786], [4.816, 8.158, 3.243], [2.68, 1.403, 3.397], [2.253, 3.669, 1.418], [9.558, 6.184, 4.847], [7.83, 5.455, 7.637], [4.709, 9.621, 5.551]], "Sn": [[1.218, 5.355, 8.942], [5.324, 0.752, 5.789], [6.266, 9.729, 10.394], [10.039, 4.482, 3.918], [1.606, 2.299, 0.024], [9.153, 3.7, 9.273], [1.804, 5.62, 1.301], [10.747, 7.623, 3.671], [1.512, 10.59, 2.776], [9.294, 9.166, 1.104], [8.216, 9.714, 5.356], [4.145, 7.51, 9.044], [6.104, 4.302, 7.976], [7.715, 5.83, 5.657], [9.684, 1.958, 1.702], [6.928, 4.305, 2.32], [3.368, 8.181, 5.114], [7.007, 0.502, 2.794], [9.314, 10.627, 8.61], [2.957, 2.968, 7.519], [1.385, 2.111, 4.757], [8.393, 1.979, 6.241], [3.486, 8.165, 1.77], [2.159, 10.754, 7.587]]}}, "structure_relaxed_by_dft": {"cubic_cell_side_angstrom": 10.831, "positions_angstrom": {"Ga": [[9.497, 6.02, 0.835], [4.584, 4.604, 4.858], [1.904, 5.453, 5.613], [3.33, 10.725, 10.449], [5.852, 8.698, 6.844]], "In": [[0.83, 8.622, 9.982], [8.104, 7.076, 9.061], [5.722, 1.911, 10.189], [6.766, 7.562, 2.664], [0.136, 8.322, 6.82], [4.841, 5.285, 0.194], [4.117, 2.376, 2.295]], "O": [[10.377, 4.728, 8.123], [1.718, 7.635, 0.853], [2.424, 4.973, 7.306], [5.962, 0.364, 1.063], [0.711, 1.063, 1.386], [6.431, 2.339, 6.595], [9.935, 8.809, 5.06], [9.031, 4.612, 2.104], [3.836, 1.01, 7.134], [2.885, 10.057, 1.311], [4.716, 8.264, 0.092], [0.86, 4.05, 5.051], [0.325, 5.312, 0.034], [1.997, 0.792, 9.452], [4.566, 3.238, 8.692], [9.017, 8.6, 7.953], [7.215, 7.834, 5.85], [10.187, 2.691, 10.738], [4.3, 7.58, 7.027], [6.979, 5.751, 3.816], [3.676, 6.069, 1.796], [3.448, 3.239, 5.519], [8.795, 0.168, 1.826], [9.262, 0.136, 6.586], [7.155, 3.211, 9.295], [5.797, 5.064, 6.148], [3.001, 5.998, 9.909], [0.967, 7.251, 8.416], [7.717, 2.421, 2.226], [5.34, 1.082, 3.792], [7.995, 0.853, 4.567], [8.608, 3.772, 5.281], [2.854, 9.199, 9.188], [9.115, 7.362, 2.295], [8.447, 5.343, 10.271], [7.378, 8.624, 0.756], [5.197, 3.836, 3.338], [7.381, 9.42, 3.5], [7.648, 0.151, 9.64], [5.547, 3.426, 0.847], [6.734, 10.388, 6.663], [2.074, 9.296, 6.252], [1.848, 3.424, 9.247], [4.917, 0.081, 9.494], [0.58, 0.317, 4.45], [3.439, 6.08, 4.751], [0.041, 9.214, 2.37], [2.245, 8.668, 3.476], [10.237, 10.165, 10.438], [9.735, 7.62, 10.594], [6.505, 5.963, 1.28], [6.209, 8.392, 8.747], [0.379, 9.994, 8.115], [10.548, 2.641, 3.35], [0.577, 5.838, 2.904], [5.557, 5.892, 9.16], [1.131, 7.097, 5.352], [3.559, 1.668, 0.399], [9.274, 2.048, 8.087], [1.426, 1.771, 6.786], [4.821, 8.152, 3.246], [2.681, 1.399, 3.408], [2.242, 3.661, 1.43], [9.556, 6.182, 4.848], [7.839, 5.447, 7.632], [4.7, 9.63, 5.539]], "Sn": [[1.222, 5.354, 8.939], [5.31, 0.768, 5.786], [6.259, 9.721, 10.388], [10.034, 4.479, 3.911], [1.604, 2.293, 0.026], [9.152, 3.703, 9.261], [1.809, 5.614, 1.306], [10.731, 7.618, 3.674], [1.515, 10.577, 2.785], [9.292, 9.159, 1.103], [8.203, 9.711, 5.349], [4.141, 7.505, 9.035], [6.103, 4.298, 7.966], [7.715, 5.831, 5.656], [9.681, 1.941, 1.699], [6.925, 4.301, 2.314], [3.37, 8.179, 5.115], [7.001, 0.502, 2.788], [9.307, 10.628, 8.605], [2.952, 2.965, 7.522], [1.379, 2.104, 4.76], [8.392, 1.979, 6.229], [3.49, 8.157, 1.776], [2.155, 10.743, 7.588]]}}, "run_times": ["r²SCAN response to a field in our DFT code, 4 runs (97 to 102 atoms): 27 to 34 s each on one H100."]}